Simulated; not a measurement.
{"property": "binding of a point defect to a dislocation", "host": "BAs", "host_structure": "zinc-blende", "dislocation": "30° Shockley partial", "burgers_vector": "1/6⟨112⟩, 1.95 Å long", "line": "⟨110⟩", "glide_plane": "{111}", "core": "As core", "form": "glide set, with its core atoms paired along the line", "defect": "Fe in place of B", "series": ["Substitutes for B, and its vacancy, at the 30° Shockley partial (As core) in BAs, by defect", "Fe in place of B at the dislocations of BAs, by dislocation"], "definition": "The defect's energy in the perfect crystal less that at its best place found at the core, each over the same cell without it, so that a positive value means attraction. The defect is defined by the atoms added and removed, and may take any shape. The main value has the Fermi level at the middle of each method's own gap, and on each side the charge that HSE06 makes stable there, among those found. The cores' own bands keep their filling.", "cell": "A periodic cell of 576 atoms, 13.5 Å long along the line, has two straight dislocations of opposite sign, joined by a ribbon of intrinsic stacking fault. Each lies 16 Å from the nearest other, and the cell was strained to cancel its mean stress, except along the line. The two cores are chemically unlike, and can carry opposite charges, which shifts each one's electrostatic potential. One dislocation takes the defect.", "method": "Plane-wave PAW DFT in our DFT code, at 0 K, with no vibrations or spin–orbit coupling. Every run has a cutoff of 330 eV (the middle of its fade, and below the program's default for many elements), with our DFT code's larger frozen core for As, and Gaussian smearing of 0.01 eV. r²SCAN relaxed the structures, at its own lattice. The values in HSE06 and a dielectric-dependent r²SCAN hybrid (10.7% exact exchange, which is 1/ε∞ in r²SCAN) are single points on those. Each supercell's energy follows our DFT code's search for lower electronic states, magnetic ones included. The reference is a perfect supercell of 576 atoms with the same length along the line. Forces are under 0.02 eV/Å, at the k-point (¼, ¼, ¼). Charged cells have Kumagai and Oba's correction, with r²SCAN's static permittivity (a mean of 9.4), and the two cells are aligned by the potential at the atoms farthest from the cores. A charge counts only where our own test finds its carriers bound to the defect, and not spread through the cell or along a core. A carrier that only a hybrid's own relaxation would trap is missed.", "search": "At the core the learned potential PET-OMat made 68 relaxations, from unlike sites and from random leaps. At each charge of the main search another learned potential relaxed 48 starts. DFT relaxed 27 structures: the lowest of those and some sites picked for their strain or bonding, and at other charges its own lowest and some with a bond opened, and some from forms that were found for like defects or in other cells. The perfect crystal was searched likewise, with 10 in DFT, some from forms that were found in another supercell. At the charge 0 in the perfect crystal, HSE06 was also run on a structure of higher spin (4 As at 2.29 Å), which in r²SCAN has 5 μB and lies 0.10 eV above the best. Each hybrid that ran at that charge takes the lower of the two, which in HSE06 is that structure.", "known_errors": "This kind of calculation missed its small check against measurements. In Si, r²SCAN binds neutral O 44% and neutral B 90% more strongly than measured, and neutral Au 53% more weakly, though measurements average over sites. A weaker check of sites, mostly against images of nitride alloys, passed with 9 of 10: in eight cases in GaN, AlN and diamond (four from one experiment) r²SCAN puts the solute on the observed side of the core, as its size alone would, and in GaN it picks the dislocation that gathers more Al, but not the one that gathers more Mg. Binding energies in other hosts, and the charge levels, are unchecked. In 15 repeats, a cell with 1.8 times the atoms changed r²SCAN's binding by 0.025 eV (3%) on average, and by up to 0.08 eV (20%) for a charged dopant in GaAs. In 5, a longer line changed it by 0.016 eV (1%) on average. In 29 random cases, two searches from different seeds, one twice as wide and neither with exchanges of atoms, gave main values within 0.05 eV in 25. For a vacancy and an interstitial in SiC they differed by 0.6 and 0.7 eV (19 and 66%). In 6 cases the energy at some charge differed by over 0.1 eV, so the other charges and the levels are less sure. On 67 bindings in 14 semiconductors, r²SCAN in VASP differed by 0.024 eV (2%) on average, and at most by 0.18 eV (43%), for Cu in InP. That leaves out five in which VASP ended in another spin state, and those in which it gave no value. In 58 tests of r²SCAN, PBEsol and RPBE on small cells, these settings gave forces within 0.5% of those at 600 eV with the default cores.", "doubts": ["A charged defect's binding here includes the electrostatic potential of a charged line, which depends on the distance to the other core, and in a real crystal on its screening.", "Some of these results are doubtful; see the notes after them."], "charge": {"at_the_core": -2, "in_the_perfect_crystal": -1}, "binding_energy_eV": {"r²SCAN": 1.68, "HSE06": 1.39, "dielectric-dependent r²SCAN hybrid": 1.54}, "by_charge": {"+1": {"r²SCAN at the core": "leaves holes in a band", "r²SCAN in the perfect crystal": "4 As at 2.21 Å, 0.0 μB"}, "0": {"r²SCAN at the core": "4 As at 2.27–2.31 Å, 3.0 μB", "r²SCAN in the perfect crystal": "4 As at 2.20–2.22 Å, 1.0 μB", "binding_eV": {"r²SCAN": 1.2, "HSE06": 1.27}}, "−1": {"r²SCAN at the core": "4 As at 2.22–2.27 Å, 2.0 μB", "r²SCAN in the perfect crystal": "4 As at 2.26 Å, 4.0 μB", "binding_eV": {"r²SCAN": 1.6, "HSE06": 1.31}}, "−2": {"r²SCAN at the core": "5 As at 2.24–2.57 Å, 3.0 μB", "r²SCAN in the perfect crystal": "4 As at 2.22–2.23 Å, 3.0 μB", "binding_eV": {"r²SCAN": 2.36, "HSE06": 2.43}}, "−3": {"r²SCAN at the core": "5 As at 2.19–2.55 Å, 2.0 μB, but not stable while the clean core is neutral, so the core itself may hold these carriers", "r²SCAN in the perfect crystal": "not calculated"}}, "charge_levels": {"about": "Transitions between the charges that count, in eV above the perfect crystal's valence edge, so with no shallow, hydrogen-like ones. HSE06 has only the charges that r²SCAN makes stable, or nearly so, in or near its gap, at the core or in the crystal. The core's are given only within the window in which the clean core stays neutral, as judged by the clean array's bands and by opening a bond to trap two carriers.", "r²SCAN": {"crystal's_gap": 1.4, "in_the_perfect_crystal": {"+1/0": 0.23, "0/−1": 0.57, "−1/−2": 1.37}, "window": [0.11, 0.7], "at_the_core": {"0/−1": 0.18, "−1/−2": 0.61}, "binding_eV_with_the_Fermi_level_at_the_window's_ends": [1.08, 1.68]}, "HSE06": {"crystal's_gap": 1.84, "in_the_perfect_crystal": {"0/−1": 0.58}, "window": [0.12, 1.16], "at_the_core": {"0/−1": 0.53, "−1/−2": 0.84}, "binding_eV_with_the_Fermi_level_at_the_window's_ends": [1.27, 1.63]}}, "by_place": {"about": "r²SCAN's binding at each unlike place that it relaxed, with the charge 0 there and in the perfect crystal.", "columns": ["x from the core's middle (Å)", "y", "the clean site's volume (% over the crystal's)", "nearest atoms", "binding (eV)"], "rows": [[-1.8, 6.4, "4 As at 2.27–2.31 Å, with 3 μB, for 1 in the crystal", 1.2], [0.3, 2.7, 6.0, "4 As at 2.28–2.33 Å, with 3 μB, for 1 in the crystal", 1.18], [0.3, 2.7, 6.9, "4 As at 2.28–2.33 Å, with 3 μB, for 1 in the crystal", 1.16], [1.6, 6.2, "4 As at 2.26–2.32 Å, with 3 μB, for 1 in the crystal", 1.09], [0.9, -5.7, -3.1, "4 As at 2.18–2.21 Å", -0.04], [-6.9, -8.3, 0.0, "4 As at 2.29 Å, with 5 μB, for 1 in the crystal", "between the dislocations"]]}, "structures_in_r²SCAN": {"about": "Of the main states. Atoms are given in Å from the guest, with z along the line, and at the core y normal to {111}. The crystal's nearest neighbours are 2.07 Å apart. A Löwdin charge depends on its basis, and suits only a comparison of the two places.", "clean_core": {"period_ang": 6.77, "in_6.77_ang_of_line": {"rings_of_3_4_5_or_7_atoms": {"5": 3}, "atoms_without_their_four_usual_neighbours": {"As bonded to 1 As and 3 B": 2}}, "shortest_and_longest_bonds_ang": {"B–As": [2.01, 2.19], "As–As": [2.6, 2.6]}, "least_and_greatest_bond_angle_deg": [93, 125]}, "at_the_core": {"ang_from_the_core's_middle": 1.5, "side": "level with its middle", "clean_site's_Voronoi_volume_percent_over_the_crystal's": -0.2, "clean_site's_neighbours": {"As": 4}, "electron's_potential_energy_at_the_clean_site_over_the_far_atoms'_eV": -0.31, "nearest_atoms": "5 As at 2.24–2.57 Å", "ang_off_its_site": 0.58, "host_atoms_that_moved_over_0.3_bonds": 1, "Lowdin_charge_e": 0.78, "moment_added_to_the_cell_muB": 3.0, "guest's_Hirshfeld_moment_muB": 2.55, "charge_correction_eV": 0.36, "atoms": ["Fe 0.00 0.00 0.00", "As 1.61 -0.76 -1.35", "As -1.58 -0.54 1.51", "As -0.04 2.34 0.07", "As -1.32 -0.59 -2.03", "As 1.27 -0.62 2.15", "B -0.38 0.19 3.10", "B 1.48 -2.74 -0.83", "B -1.49 -2.61 1.18", "As -0.50 -3.32 -0.59", "B 3.36 0.16 -1.10", "B -1.06 2.95 -1.69", "B 1.97 2.95 0.28", "B -1.07 3.02 1.70", "B -3.40 0.23 1.45"]}, "in_the_perfect_crystal": {"nearest_atoms": "4 As at 2.26 Å", "ang_off_its_site": 0.01, "host_atoms_that_moved_over_0.3_bonds": 0, "Lowdin_charge_e": 0.81, "moment_added_to_the_cell_muB": 4.0, "guest's_Hirshfeld_moment_muB": 3.03, "charge_correction_eV": 0.09, "atoms": ["Fe 0.00 0.00 0.00", "As 1.08 -0.75 1.84", "As 1.07 -0.77 -1.84", "As 0.01 2.26 0.01", "As -2.13 -0.76 -0.01", "B -2.97 -0.01 1.70", "B -0.98 2.81 -1.70", "B 0.02 -0.01 3.43", "B 0.02 -0.02 -3.43", "B 2.97 -0.01 -1.72", "B 1.00 -2.80 1.72", "B -0.98 2.82 1.71", "B -2.99 -0.02 -1.71", "B 1.98 2.82 0.01", "B -2.00 -2.81 -0.01", "B 2.98 -0.01 1.74", "B 1.00 -2.81 -1.74"]}}, "notes_on_the_results": {"doubts": ["Atoms over two bonds from the defect moved by up to 0.6 Å, so the core has shifted or been rebuilt, and the value holds for one defect in each 14 Å of line.", "In r²SCAN the clean cell would itself take up charge at that Fermi level, so the neutral line isn't the true reference there."]}, "run_times": ["r²SCAN relaxation of the host alone in the dipole's cell, with a search for lower electronic states, in our DFT code (576 atoms): 33 s on one H100.", "a search of a defect's sites and shapes, with the learned potential PET-OMat, 2 runs (576 atoms): 139 to 453 s each on 16 vCPUs (AMD EPYC, Intel Xeon).", "r²SCAN relaxation of the defect in the dipole's cell, with a search for lower electronic states, in our DFT code, 27 runs (576 atoms): 37 to 195 s each on one H100.", "relaxations with a learned potential, and not DFT, 9 runs (576 atoms): 3 to 8 s each on one shared H100.", "r²SCAN relaxation of the host after the guest has left, in the dipole's cell, with a search for lower electronic states, in our DFT code, 6 runs (576 atoms): 20 to 32 s each on one H100.", "HSE06 single point of the defect in the dipole's cell, with a search for lower electronic states, in our DFT code, 4 runs (576 atoms): 123 to 208 s each on one H100.", "HSE06 single point of the host alone in the dipole's cell, with a search for lower electronic states, in our DFT code (576 atoms): 39 s on one H100.", "r²SCAN relaxation of carriers that the clean core traps, in the dipole's cell, with a search for lower electronic states, in our DFT code, 2 runs (576 atoms): 25 to 28 s each on one H100.", "HSE06 single point of carriers that the clean core traps, in the dipole's cell, with a search for lower electronic states, in our DFT code (576 atoms): 38 s on one H100.", "dielectric-dependent r²SCAN hybrid single point of the defect in the dipole's cell, with a search for lower electronic states, in our DFT code (576 atoms): 123 s on one H100.", "dielectric-dependent r²SCAN hybrid single point of the host alone in the dipole's cell, with a search for lower electronic states, in our DFT code (576 atoms): 48 s on one H100.", "r²SCAN relaxation of the host alone in the perfect supercell, with a search for lower electronic states, in our DFT code (576 atoms): 20 s on one H100.", "r²SCAN relaxation of the defect in the perfect supercell, with a search for lower electronic states, in our DFT code, 10 runs (576 atoms): 37 to 173 s each on one H100.", "HSE06 single point of the defect in the perfect supercell, with a search for lower electronic states, in our DFT code, 5 runs (576 atoms): 73 to 564 s each on one H100.", "HSE06 single point of the host alone in the perfect supercell, with a search for lower electronic states, in our DFT code (576 atoms): 38 s on one H100.", "dielectric-dependent r²SCAN hybrid single point of the defect in the perfect supercell, with a search for lower electronic states, in our DFT code (576 atoms): 256 s on one H100.", "dielectric-dependent r²SCAN hybrid single point of the host alone in the perfect supercell, with a search for lower electronic states, in our DFT code (576 atoms): 47 s on one H100."]}